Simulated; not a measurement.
{"formula": "CeBi3S6", "space_group": "P2_1/m", "property": "Bader charges", "method": {"name": "r²SCAN+rVV10, with Bader's analysis of the density", "program": "our DFT code", "known_error": "In our tests on over 100 crystals, our DFT code's and VASP's mean charges of an element differed by 0.01 e in the median, and by about 0.3 e at most, in perchlorates, where our DFT code's match a calculation with all the electrons."}, "notes": ["Sites are numbered by element in the order of the structure's list, and are given only where an element's atoms differ by 0.05 e or more.", "A Bader charge is not an oxidation state: in a salt it's usually smaller, and in an alloy it also counts how the atoms share the space.", "Our own script averages the atoms' charges, and gives any maximum of the density on a bond between two like atoms of a non-metal or metalloid to those atoms.", "The values leave out spin–orbit coupling.", "The remaining notes are on the crystal's structure and ground state.", "r²SCAN leaves the 4f electron of trivalent Ce at the Fermi level, which can make an insulator a metal. A partly filled 4f shell has several states in r²SCAN, and a calculation can end in one that is up to 0.1 eV per atom above the lowest.", "The ground state's band edges weren't searched for again with spin–orbit coupling, so its gap with that may be too wide. The ground state's two gaps alone don't show whether spin–orbit coupling has inverted the bands.", "Beside the open 4f shell of trivalent Ce, Eu or Yb, the gap in r²SCAN+rVV10 usually opens at the 4f levels, and was 4 to 8 times too narrow in our tests on five oxides.", "With spin–orbit coupling a gap in r²SCAN+rVV10 is usually too narrow, unless the bands are inverted, so it needn't be nearer the real one than the gap without.", "r²SCAN+rVV10 can choose the wrong magnetic order, or give one to a crystal that really has none."], "caution": "The crystal's structure or ground state is in some doubt; see the notes after the results.", "values": {"mean_charges_e": {"Ce": 1.89, "Bi": 1.38, "S": -1.0}, "charges_of_unlike_sites_e": {"S1": -1.14, "S2": -0.93, "S3": -0.88, "S4": -1.05, "S5": -0.95, "S6": -1.07}, "mean_basin_volumes_Å3": {"Ce": 19.9, "Bi": 22.6, "S": 28.3}}, "structure": {"cell": {"a": 11.494, "b": 4.008, "c": 11.638, "beta": 106.33}, "sites": [["Ce", "2e", 0.0403, 0.25, 0.1888], ["Bi", "2e", 0.1544, 0.25, 0.5922], ["Bi", "2e", 0.4335, 0.25, 0.3346], ["Bi", "2e", 0.6893, 0.25, 0.9826], ["S", "2e", 0.1114, 0.25, 0.9621], ["S", "2e", 0.4081, 0.25, 0.5847], ["S", "2e", 0.4716, 0.25, 0.1171], ["S", "2e", 0.7568, 0.25, 0.7823], ["S", "2e", 0.8041, 0.25, 0.2524], ["S", "2e", 0.9282, 0.25, 0.6117]], "relaxed_in": "r²SCAN+rVV10", "starting_structure": "a calculated one from the Alexandria database"}, "ground_state": {"method": "r²SCAN+rVV10", "program": "our DFT code", "energy_above_hull_meV_per_atom": 5, "magnetic_order": "antiferromagnetic", "kind_of_order_is_decided_in_this_method": false}, "notes_on_the_results": {"notes": ["The remaining notes are on the crystal's structure and ground state.", "The magnetic order is undecided, since the states that were compared may fill their orbitals differently.", "In its magnetic order, a distortion strains the crystal by up to 0.2% and shifts atoms by up to 0.01 Å, which is averaged out in the structure that is given."]}, "run_times": {"this_property": ["Our DFT code, r²SCAN+rVV10 single point with Bader charges, with its SCF unconverged (40 atoms, 48 k-points, spin-polarised): 20 min on 16 vCPUs (Intel Xeon).", "Our DFT code, r²SCAN+rVV10 single point with Bader charges (40 atoms, 48 k-points, spin-polarised): 24 min on 32 vCPUs (Intel Xeon).", "Together these used 18 vCPU-hours."]}}